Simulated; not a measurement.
{"formula": "YFe2Ge2", "space_group": "I4/mmm", "property": "magnetic ground state among collinear orders", "method": {"name": "r²SCAN", "program": "dft", "known_error": "On metals of V to Ni other than oxides and halides in our tests, it told rightly whether a magnet has a net moment or is an antiferromagnet in 82 of 96, made strong magnets' net moments 14% too large on average, and gave moments to 13 of 22 that have no magnetic order."}, "notes": ["The moments are spins alone, and a site's is that within a sphere whose radius is about 0.4 of its atom's shortest bond.", "Moments that are too large can reverse the polarisation's sign, as they do in iron.", "In our tests r²SCAN made most magnetic metals' net moments too large, a few by over half. A weak moment can be several times too large, and even a large one may not be real."], "caution": "Some of these results are doubtful; see the notes after them.", "structure": {"cell": {"a": 3.919, "c": 10.878}, "sites": [["Y", "2a", 0, 0, 0], ["Fe", "4d", 0, 0.5, 0.25], ["Ge", "4e", 0, 0, 0.3857]], "relaxed_in": "r²SCAN", "starting_structure": "a calculated one from the Materials Project"}, "values": {"magnetic_order": "ferromagnetic", "kind_of_order_is_decided_in_this_method": true, "net_moment_μB_per_formula_unit": 5.28, "magnetisation_T": 0.74, "site_moments_μB": {"Fe": 2.77, "Ge": -0.05}, "spin_polarisation_at_fermi_level_percent": -4, "list_of_orders": [{"order": "parallel spins", "energy_meV_per_magnetic_atom": 0}, {"order": "spins opposed in none of the Fe–Fe pairs at 2.77 Å and half at 5.44 Å", "energy_meV_per_magnetic_atom": 17.4}, {"order": "spins opposed in none of the Fe–Fe pairs at 2.77 Å and all at 5.44 Å", "energy_meV_per_magnetic_atom": 33}, {"order": "spins opposed in 1/4 of the Fe–Fe pairs at 2.77 Å and none at 5.44 Å", "energy_meV_per_magnetic_atom": 122}, {"order": "spins opposed in all of the Fe–Fe pairs at 2.77 Å and none at 5.44 Å", "energy_meV_per_magnetic_atom": 231}]}, "measured": ["Measurements find no magnetic order, down to 2 K, by neutron scattering, on single crystals (Wo et al., arXiv:1808.07262, 2018)."], "ground_state": {"method": "r²SCAN", "program": "dft", "energy_above_hull_meV_per_atom": 0}, "notes_on_the_results": {"notes": ["By their coarse meshes of k-points, the list's energies can be several meV off.", "The polarisation is averaged over about 0.1 eV, and is negative since it favours the minority spin.", "This is the lowest state found from 11 collinear starts. The list's distances and energies, per Fe, are from rougher runs with fewer k-points, on the structure relaxed from parallel spins. With the two compared states relaxed and with the full k-points, the best other state of short period lies 33 meV per Fe higher. An order that turns over less often, as with two layers up and two down, lies closer to parallel spins, at +16.4 meV per Fe with the full k-points, but isn't counted as the best other state. The list leaves out further states, from +156 up."]}}